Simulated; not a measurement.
{"material": "amorphous SiO₂/largely crystalline HfO₂ with an oxide layer of Tb", "family": "dipole layers between amorphous silica and largely crystalline hafnia", "design": {"dopant": "Tb", "codopant": null, "share": 50}, "added_cations_1e14_per_cm2": {"Tb": 7.26}, "method": "Learned potentials made this structure. NEP89 quenched the two films, and PET-MAD relaxed them, and then, with every mass set to 25 u, melted the middle of the stack at 5000 K, held it at 3200 K for 4.5 ps, cooled it to 1400 K in 9 ps and then to 100 K, and relaxed it. r²SCAN in our DFT code at 500 eV (PAW, Γ point, dipole correction) then relaxed it for up to 12 steps, towards 0.12 eV/Å. Atoms tagged 0 stayed where the potentials put them, and those tagged 2 moved as one body. The undoped stacks' and crystalline oxides' values were calculated beforehand in our DFT code, with the same PAW files. A threshold shift is the vacuum step of a blank, which is the same stack with a layer of HfO₂, less this stack's. The learned potential is poor for open 4f shells, so it melted Y in place of Tb, and only the DFT relaxation tells the two apart. There Tb is trivalent, with its 4f electrons held in the core, so their levels are left out of the gap.", "check_against_measurements": "This method missed its check: for six elements, differences between mean shifts were 0.32 V off, where 0.25 was allowed and predicting no change gives 0.44. That supports a large change's direction, and not its size. The other quantities are unchecked. No measured shift was compared for Tb.", "limits": "There is no silicon channel, gate metal or fixed charge, and the layer was put at the interface by hand. The potentials have no explicit long-range electrostatics. PET-MAD's energies favour large dipoles more than r²SCAN's do, so it probably exaggerates differences between layers. The slab's free faces can set its gap. The melt's height is fixed by an assumed volume for each oxide, which the added thickness mostly repeats.", "note": "This is one small glass. Its step scatters from glass to glass by 0.6 to 1.2 V, depending on the layer, so only the mean of many is a prediction. A state's shares are as our DFT code divides it among the atoms, and another division would give other shares.", "caution": "Some of these results are doubtful; see the notes after them.", "zero_of_the_shifts": "The blank only adds HfO₂ to HfO₂, which should shift nothing, yet its vacuum step lies 0.26 ± 0.05 V from that of the stack with no layer, for an unknown cause. So the zero of these shifts is unsure by about that much, and those from the blank were mostly more negative than the measured ones.", "threshold_shift_of_all_cells_V": {"mean": -0.387, "standard_error": 0.08, "cells": 128, "mean_from_the_stack_with_no_layer": -0.123}, "r2SCAN": {"vacuum_step_hafnia_less_silica_eV": -3.054, "slab_gap_eV": 2.907, "highest_filled_state_shares": {"Si": 0.04, "O": 0.95, "Hf": 0.0, "Tb": 0.01}, "lowest_empty_state_shares": {"Si": 0.0, "O": 0.4, "Hf": 0.59, "Tb": 0.0}, "threshold_shift_V": 1.635, "largest_force_left_eV_per_angstrom": 0.113, "dopants": {"Tb": {"effective_coordination_number": 5.17, "oxygen_bond_angstrom": 2.27, "share_of_its_oxygens_on_Si": 0.47, "share_of_its_oxygens_on_Hf": 0.53}}, "Si_O_Si_bridges": 41, "oxygens_on_one_Si": 14, "O_O_bonds": 0}, "structure_from_the_learned_potentials": {"cell_angstrom": [10.5, 10.5, 29.0], "elements": "Si O O Si Si Si Si O O Si Si O Si O O O O O O Si O O Si O O O O Si O Si O Si O O O O O O Si O O O Si O Si O Si Si O Si O Si Si O O Si O O O O O O O Si O Si O O O O O O O O O Hf Hf Hf O O O Hf O Hf O Hf O Hf Hf Hf O O O Hf O O Hf Hf O O Hf Hf O O O Hf O O Hf O O Hf O O O O O Hf Hf O O Hf O O Hf O O Hf Hf O O O O O O O O O O O Hf O O O Tb Tb O Tb Tb O Tb O Tb O O O Tb O O O Tb O O O", "tags": "00011000001101010111011001100101111101110100111110001101111001001010101012121222221222212211211211212121112211121121212211221222211121121121112211111111111111111111", "positions_angstrom": [[0.76, 0.581, 5.883], [4.452, 4.374, 8.049], [8.65, 3.185, 6.772], [3.806, 2.893, 11.89], [9.667, 4.603, 10.567], [4.683, 7.5, 6.582], [5.706, 1.906, 5.975], [0.191, 9.733, 6.589], [2.17, 0.05, 5.23], [8.631, 1.666, 6.183], [7.169, 6.221, 10.623], [6.44, 4.866, 10.064], [9.533, 9.768, 7.732], [10.38, 4.428, 16.017], [4.379, 6.017, 5.969], [0.648, 5.135, 10.827], [1.183, 1.844, 6.808], [2.304, 2.579, 11.338], [9.384, 3.388, 11.623], [0.52, 8.927, 12.467], [5.341, 3.475, 5.711], [5.75, 10.422, 9.456], [8.494, 0.149, 12.462], [3.704, 10.429, 7.485], [3.813, 7.754, 7.938], [3.827, 8.684, 10.534], [0.133, 7.634, 11.602], [9.352, 4.511, 7.376], [2.787, 3.875, 6.072], [0.635, 3.108, 15.463], [4.206, 8.718, 5.592], [9.144, 3.04, 13.193], [10.26, 9.699, 9.156], [1.424, 8.655, 13.758], [5.304, 1.229, 15.301], [5.081, 8.09, 13.821], [7.197, 1.58, 5.432], [6.631, 6.988, 11.969], [4.878, 4.762, 9.573], [8.655, 5.772, 11.003], [8.646, 0.603, 7.425], [4.374, 3.631, 10.566], [1.56, 3.396, 7.019], [2.054, 3.38, 8.565], [3.46, 7.533, 9.511], [2.42, 6.471, 12.087], [1.277, 6.604, 11.005], [2.219, 2.24, 9.725], [1.864, 7.158, 9.598], [7.62, 7.162, 7.731], [9.89, 1.242, 5.19], [4.726, 0.668, 8.515], [6.383, 7.057, 13.618], [0.789, 1.485, 9.652], [8.622, 8.436, 7.728], [0.084, 0.228, 10.331], [7.163, 7.14, 9.294], [3.561, 1.354, 9.48], [3.944, 3.852, 13.196], [9.582, 4.357, 8.972], [0.354, 4.46, 6.74], [1.072, 10.072, 11.448], [4.675, 0.869, 5.255], [4.265, 4.461, 6.424], [9.161, 0.545, 11.039], [3.661, 10.243, 5.86], [4.291, 6.197, 9.953], [8.454, 5.859, 7.147], [0.094, 2.843, 13.95], [5.608, 1.663, 7.592], [7.088, 9.95, 12.459], [6.298, 7.531, 6.844], [4.95, 5.371, 20.208], [6.559, 1.618, 23.808], [4.142, 6.965, 18.305], [5.121, 1.616, 22.282], [7.804, 8.117, 16.524], [10.376, 5.112, 22.278], [6.233, 10.365, 21.995], [9.004, 5.111, 23.746], [3.707, 6.872, 21.803], [10.371, 1.616, 22.279], [8.124, 4.002, 14.009], [5.118, 8.618, 22.288], [3.705, 10.37, 21.8], [7.706, 10.365, 23.38], [8.965, 3.356, 21.795], [2.914, 6.57, 19.758], [7.709, 6.864, 23.381], [7.709, 3.361, 23.378], [4.408, 0.3, 17.636], [2.56, 8.711, 19.82], [3.747, 8.622, 23.76], [8.126, 3.589, 19.809], [7.704, 2.222, 16.05], [8.959, 6.866, 21.796], [3.956, 10.214, 19.547], [8.152, 10.285, 19.791], [1.307, 8.617, 23.807], [9.824, 0.196, 18.811], [2.456, 6.866, 23.385], [4.356, 3.468, 19.625], [6.242, 3.365, 21.987], [7.913, 1.651, 20.33], [6.039, 8.78, 16.716], [5.886, 1.903, 17.124], [0.992, 3.364, 21.987], [6.564, 5.112, 23.808], [8.945, 1.227, 17.173], [9.974, 4.961, 20.196], [1.02, 6.869, 18.903], [2.458, 3.364, 23.381], [0.887, 8.601, 16.918], [5.258, 8.731, 20.106], [0.985, 6.866, 21.994], [8.954, 3.164, 18.099], [0.983, 10.367, 21.994], [6.107, 6.964, 19.065], [2.454, 10.367, 23.384], [8.999, 8.616, 23.751], [2.048, 0.479, 18.683], [9.333, 6.703, 19.5], [3.749, 1.617, 23.757], [3.714, 3.363, 21.799], [2.634, 1.458, 16.975], [6.234, 6.867, 21.997], [1.312, 5.114, 23.807], [10.37, 8.617, 22.28], [5.125, 5.114, 22.284], [8.935, 9.819, 16.23], [4.764, 1.633, 12.301], [10.026, 8.583, 20.183], [8.955, 10.367, 21.793], [2.831, 4.702, 18.951], [9.188, 6.603, 17.358], [6.559, 8.615, 23.81], [6.485, 6.176, 17.243], [7.564, 5.649, 19.684], [1.306, 1.62, 23.809], [4.024, 2.814, 17.702], [0.903, 9.226, 18.798], [2.818, 6.086, 15.713], [3.753, 5.115, 23.752], [8.999, 1.611, 23.753], [4.355, 5.151, 16.879], [8.005, 4.538, 16.296], [4.689, 1.518, 20.186], [0.898, 6.326, 16.772], [0.499, 9.917, 15.213], [5.813, 3.769, 16.042], [4.635, 9.672, 15.441], [2.205, 3.132, 15.808], [5.181, 10.043, 11.416], [0.321, 1.614, 16.271], [5.765, 5.61, 14.048], [9.691, 9.709, 13.2], [3.61, 6.064, 13.653], [7.628, 7.406, 14.644], [7.733, 8.259, 18.943], [8.35, 1.59, 13.262], [5.965, 2.983, 13.991], [6.237, 3.378, 18.821], [2.585, 0.083, 15.608], [7.219, 0.583, 18.105]]}, "structure_after_r2SCAN": {"cell_angstrom": [10.5, 10.5, 29.0], "elements": "Si O O Si Si Si Si O O Si Si O Si O O O O O O Si O O Si O O O O Si O Si O Si O O O O O O Si O O O Si O Si O Si Si O Si O Si Si O O Si O O O O O O O Si O Si O O O O O O O O O Hf Hf Hf O O O Hf O Hf O Hf O Hf Hf Hf O O O Hf O O Hf Hf O O Hf Hf O O O Hf O O Hf O O Hf O O O O O Hf Hf O O Hf O O Hf O O Hf Hf O O O O O O O O O O O Hf O O O Tb Tb O Tb Tb O Tb O Tb O O O Tb O O O Tb O O O", "tags": "00011000001101010111011001100101111101110100111110001101111001001010101012121222221222212211211211212121112211121121212211221222211121121121112211111111111111111111", "positions_angstrom": [[0.76, 0.581, 5.883], [4.452, 4.374, 8.049], [8.65, 3.185, 6.772], [3.774, 2.91, 11.865], [9.653, 4.573, 10.556], [4.683, 7.5, 6.582], [5.706, 1.906, 5.975], [0.191, 9.733, 6.589], [2.17, 0.05, 5.23], [8.631, 1.666, 6.183], [7.166, 6.19, 10.599], [6.427, 4.857, 10.022], [9.533, 9.768, 7.732], [10.349, 4.479, 15.865], [4.379, 6.017, 5.969], [0.626, 5.11, 10.845], [1.183, 1.844, 6.808], [2.277, 2.596, 11.322], [9.379, 3.307, 11.544], [0.405, 8.876, 12.409], [5.341, 3.475, 5.711], [5.74, 10.386, 9.438], [8.404, 0.12, 12.376], [3.704, 10.429, 7.485], [3.813, 7.754, 7.938], [3.714, 8.68, 10.505], [0.024, 7.633, 11.475], [9.352, 4.511, 7.376], [2.787, 3.875, 6.072], [0.603, 3.143, 15.359], [4.206, 8.718, 5.592], [9.105, 2.988, 13.102], [10.287, 9.679, 9.142], [1.248, 8.561, 13.735], [5.233, 1.262, 15.223], [5.063, 8.079, 13.735], [7.197, 1.58, 5.432], [6.597, 6.942, 11.937], [4.86, 4.767, 9.562], [8.625, 5.709, 11.037], [8.646, 0.603, 7.425], [4.373, 3.621, 10.55], [1.56, 3.396, 7.019], [2.054, 3.38, 8.565], [3.41, 7.508, 9.485], [2.319, 6.574, 12.043], [1.202, 6.609, 10.931], [2.204, 2.228, 9.711], [1.817, 7.1, 9.517], [7.62, 7.162, 7.731], [9.89, 1.242, 5.19], [4.726, 0.668, 8.515], [6.373, 7.054, 13.571], [0.77, 1.484, 9.657], [8.622, 8.436, 7.728], [0.054, 0.222, 10.313], [7.185, 7.133, 9.298], [3.557, 1.333, 9.501], [3.938, 3.896, 13.147], [9.582, 4.357, 8.972], [0.354, 4.46, 6.74], [1.005, 10.071, 11.473], [4.675, 0.869, 5.255], [4.265, 4.461, 6.424], [9.098, 0.515, 10.97], [3.661, 10.243, 5.86], [4.256, 6.19, 9.971], [8.454, 5.859, 7.147], [0.044, 2.761, 13.876], [5.608, 1.663, 7.592], [6.996, 9.928, 12.393], [6.298, 7.531, 6.844], [4.852, 5.451, 20.079], [6.454, 1.689, 23.681], [4.077, 7.069, 18.167], [5.016, 1.688, 22.155], [7.769, 8.187, 16.431], [10.271, 5.183, 22.151], [6.128, 10.437, 21.868], [8.899, 5.182, 23.619], [3.602, 6.943, 21.676], [10.266, 1.687, 22.152], [8.116, 3.998, 13.887], [5.013, 8.689, 22.161], [3.6, 10.441, 21.673], [7.601, 10.436, 23.253], [8.86, 3.428, 21.668], [2.857, 6.649, 19.608], [7.604, 6.936, 23.253], [7.604, 3.433, 23.251], [4.345, 0.343, 17.524], [2.484, 8.767, 19.703], [3.643, 8.693, 23.633], [8.049, 3.661, 19.661], [7.647, 2.243, 15.902], [8.854, 6.938, 21.669], [3.866, 10.283, 19.416], [8.106, 10.343, 19.649], [1.202, 8.688, 23.68], [9.777, 0.266, 18.693], [2.351, 6.938, 23.258], [4.276, 3.533, 19.483], [6.137, 3.436, 21.86], [7.886, 1.72, 20.197], [6.007, 8.853, 16.598], [5.83, 1.941, 17.017], [0.888, 3.435, 21.86], [6.46, 5.184, 23.681], [8.882, 1.301, 17.05], [9.904, 5.027, 20.069], [0.956, 6.938, 18.75], [2.353, 3.435, 23.254], [0.81, 8.692, 16.797], [5.179, 8.802, 19.99], [0.88, 6.937, 21.867], [8.856, 3.252, 17.951], [0.878, 10.439, 21.867], [6.043, 7.037, 18.932], [2.349, 10.439, 23.257], [8.895, 8.688, 23.624], [1.989, 0.529, 18.552], [9.278, 6.761, 19.343], [3.644, 1.688, 23.629], [3.609, 3.434, 21.672], [2.588, 1.499, 16.831], [6.129, 6.938, 21.87], [1.207, 5.185, 23.68], [10.265, 8.688, 22.153], [5.02, 5.185, 22.156], [8.876, 9.897, 16.126], [4.718, 1.652, 12.304], [9.95, 8.645, 20.058], [8.85, 10.438, 21.666], [2.782, 4.802, 18.754], [9.129, 6.647, 17.237], [6.455, 8.687, 23.683], [6.427, 6.253, 17.135], [7.489, 5.719, 19.56], [1.202, 1.691, 23.682], [3.964, 2.862, 17.585], [0.833, 9.291, 18.668], [2.796, 6.145, 15.568], [3.648, 5.186, 23.625], [8.894, 1.682, 23.626], [4.313, 5.204, 16.754], [7.946, 4.633, 16.114], [4.584, 1.587, 20.068], [0.864, 6.414, 16.583], [0.416, 10.007, 15.076], [5.789, 3.783, 15.974], [4.575, 9.696, 15.299], [2.184, 3.162, 15.648], [5.062, 10.07, 11.372], [0.295, 1.699, 16.241], [5.784, 5.622, 14.085], [9.572, 9.667, 13.121], [3.611, 6.096, 13.527], [7.626, 7.434, 14.572], [7.677, 8.319, 18.806], [8.274, 1.563, 13.183], [5.954, 2.971, 13.901], [6.152, 3.436, 18.741], [2.526, 0.116, 15.477], [7.168, 0.645, 18.005]]}, "notes_on_the_results": {"known_limit": "Where our DFT code holds a lanthanide's 4f shell in the core, it uses pslibrary's PAW files with an added f projector. That projector was set by agreement with VASP, so a repeat in VASP isn't wholly independent. "}, "run_times": ["melt and quench of 2 cells with the learned potential PET-MAD, 64 runs (164 atoms): 2,140 to 5,360 s each on 4 vCPUs (AMD EPYC, Intel Xeon).", "r²SCAN relaxation in our DFT code, 128 runs (164 atoms): 125 to 1,209 s each on 16 vCPUs (AMD EPYC, Intel Xeon).", "HSE06 single point in our DFT code, 4 runs (164 atoms): 485 to 1,834 s each on 16 vCPUs (AMD EPYC, Intel Xeon)."]}